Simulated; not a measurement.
{"series": "A free film of non-polar orthorhombic (Pbcn) Hf0.5Zr0.5O2 with (100) faces, at its crystal's own lattice, bare", "what_changes": "the thickness", "about": "These values are gathered from the members' own records, and the series may have further members that aren't given here. A pair of members is compared in the methods that have both. The methods disagree on it if two put it in opposite orders, each by more than any stated margin, and it's otherwise too close to tell if one is within that margin. Signs are counted likewise. A percentage is null where the mean size is within the margin. Agreement between methods doesn't show that they're right.", "quantities": [{"quantity": "the mean surface energy of its two faces, in J/m²", "methods_and_checks": ["Single points, in VASP unless another code is named, on r²SCAN+rVV10 structures that the learned potential PET-MAD searched, at 0 K with static nuclei. One-shot HSE06 is HSE06's energy and levels on r²SCAN+rVV10's orbitals, without self-consistency. r²SCAN+rVV10's bare surface energies, as means over Wulff shapes, against 17 measured on oxides, nearly all by calorimetry on powders: 28% off on average (our mark is 25%), and 7 are too large in size; the changes between them are 79% off (mark 50%), and 37 of 49 go the right way. This missed our marks. The measurements disagree too: monoclinic ZrO2 has 3.45 J/m² by its heat of solution (Radha et al., 2009), and 1.93 by that of adsorbing water (Drazin and Castro, 2015). r²SCAN+rVV10's shifts of the outer atoms, against 18 from diffraction on TiO2, Al2O3, MgO and ZnO: 64% off on average (our mark is 40%), and 12 are too large in size; 16 of 18 have the right sign. This missed our marks. A search with twice the effort, from another seed, found a lower form, by over 0.02 J/m², in 0 of 40 bare films that keep their phase. The largest gain was 0.00 J/m², or 0% of their mean surface energy. The records give the forms so found, but a film with no such start may have missed as much."], "members": [{"member": "2 layers", "note": "It has left its phase, as it was cut."}, {"member": "4 layers", "note": "A film that we count as having left this phase is 0.25 J/m² lower in r²SCAN+rVV10. Any faces with which it leaves its phase are passed over, so its faces needn't be those that it has at other thicknesses.", "r²SCAN+rVV10": 2.252, "r²SCAN": 2.032, "PBEsol": 1.856, "LDA": 2.055, "one-shot HSE06": 1.884, "HSE06": 1.879}, {"member": "5 layers", "note": "A film that we count as having left this phase is 0.48 J/m² lower in r²SCAN+rVV10. Any faces with which it leaves its phase are passed over, so its faces needn't be those that it has at other thicknesses.", "r²SCAN+rVV10": 2.257, "r²SCAN": 2.035, "PBEsol": 1.858, "LDA": 2.058, "one-shot HSE06": 1.887, "HSE06": 1.881, "PBEsol in Quantum ESPRESSO": 1.856}, {"member": "6 layers", "note": "A film that we count as having left this phase is 0.41 J/m² lower in r²SCAN+rVV10. Any faces with which it leaves its phase are passed over, so its faces needn't be those that it has at other thicknesses.", "r²SCAN+rVV10": 2.258, "r²SCAN": 2.035, "PBEsol": 1.859, "LDA": 2.059, "one-shot HSE06": 1.886, "HSE06": 1.88}, {"member": "8 layers", "note": "A film that we count as having left this phase is 0.15 J/m² lower in r²SCAN+rVV10. Any faces with which it leaves its phase are passed over, so its faces needn't be those that it has at other thicknesses.", "r²SCAN+rVV10": 2.257, "r²SCAN": 2.033, "PBEsol": 1.858, "LDA": 2.059, "one-shot HSE06": 1.885, "HSE06": 1.879}], "agreement": {"margin": 0.02, "all methods": {"on_each_member's_sign": {"agree": 4, "disagree": 0}, "on_each_pair's_order": {"agree": 0, "disagree": 0, "too_close_to_tell": 6}}, "r²SCAN against r²SCAN+rVV10": {"on_each_member's_sign": {"agree": 4, "disagree": 0}, "on_each_pair's_order": {"agree": 0, "disagree": 0, "too_close_to_tell": 6}, "mean_difference": -0.222, "mean_absolute_difference_as_percent_of_the_mean_size": 9.9, "mean_absolute_difference_in_changes_between_members_as_percent_of_their_mean_size": null}, "PBEsol against r²SCAN+rVV10": {"on_each_member's_sign": {"agree": 4, "disagree": 0}, "on_each_pair's_order": {"agree": 0, "disagree": 0, "too_close_to_tell": 6}, "mean_difference": -0.398, "mean_absolute_difference_as_percent_of_the_mean_size": 17.7, "mean_absolute_difference_in_changes_between_members_as_percent_of_their_mean_size": null}, "LDA against r²SCAN+rVV10": {"on_each_member's_sign": {"agree": 4, "disagree": 0}, "on_each_pair's_order": {"agree": 0, "disagree": 0, "too_close_to_tell": 6}, "mean_difference": -0.198, "mean_absolute_difference_as_percent_of_the_mean_size": 8.8, "mean_absolute_difference_in_changes_between_members_as_percent_of_their_mean_size": null}, "one-shot HSE06 against r²SCAN+rVV10": {"on_each_member's_sign": {"agree": 4, "disagree": 0}, "on_each_pair's_order": {"agree": 0, "disagree": 0, "too_close_to_tell": 6}, "mean_difference": -0.371, "mean_absolute_difference_as_percent_of_the_mean_size": 16.4, "mean_absolute_difference_in_changes_between_members_as_percent_of_their_mean_size": null}, "HSE06 against r²SCAN+rVV10": {"on_each_member's_sign": {"agree": 4, "disagree": 0}, "on_each_pair's_order": {"agree": 0, "disagree": 0, "too_close_to_tell": 6}, "mean_difference": -0.376, "mean_absolute_difference_as_percent_of_the_mean_size": 16.7, "mean_absolute_difference_in_changes_between_members_as_percent_of_their_mean_size": null}}}, {"quantity": "the film's energy over the compound's usual crystal, in meV per cation", "methods_and_checks": ["Single points, in VASP unless another code is named, on r²SCAN+rVV10 structures that the learned potential PET-MAD searched, at 0 K with static nuclei. One-shot HSE06 is HSE06's energy and levels on r²SCAN+rVV10's orbitals, without self-consistency. r²SCAN+rVV10's bare surface energies, as means over Wulff shapes, against 17 measured on oxides, nearly all by calorimetry on powders: 28% off on average (our mark is 25%), and 7 are too large in size; the changes between them are 79% off (mark 50%), and 37 of 49 go the right way. This missed our marks. The measurements disagree too: monoclinic ZrO2 has 3.45 J/m² by its heat of solution (Radha et al., 2009), and 1.93 by that of adsorbing water (Drazin and Castro, 2015). r²SCAN+rVV10's shifts of the outer atoms, against 18 from diffraction on TiO2, Al2O3, MgO and ZnO: 64% off on average (our mark is 40%), and 12 are too large in size; 16 of 18 have the right sign. This missed our marks. A search with twice the effort, from another seed, found a lower form, by over 0.02 J/m², in 0 of 40 bare films that keep their phase. The largest gain was 0.00 J/m², or 0% of their mean surface energy. The records give the forms so found, but a film with no such start may have missed as much."], "members": [{"member": "2 layers", "note": "It has left its phase, as it was cut.", "r²SCAN+rVV10": 1551.4, "r²SCAN": 1333.4, "PBEsol": 1278.4, "LDA": 1519.0, "one-shot HSE06": 1174.5, "HSE06": 1172.3}, {"member": "4 layers", "note": "A film that we count as having left this phase is 0.25 J/m² lower in r²SCAN+rVV10. Any faces with which it leaves its phase are passed over, so its faces needn't be those that it has at other thicknesses.", "r²SCAN+rVV10": 1174.1, "r²SCAN": 1047.9, "PBEsol": 1005.0, "LDA": 1145.7, "one-shot HSE06": 954.4, "HSE06": 953.6}, {"member": "5 layers", "note": "A film that we count as having left this phase is 0.48 J/m² lower in r²SCAN+rVV10. Any faces with which it leaves its phase are passed over, so its faces needn't be those that it has at other thicknesses.", "r²SCAN+rVV10": 967.5, "r²SCAN": 860.9, "PBEsol": 834.3, "LDA": 956.4, "one-shot HSE06": 780.7, "HSE06": 780.4}, {"member": "6 layers", "note": "A film that we count as having left this phase is 0.41 J/m² lower in r²SCAN+rVV10. Any faces with which it leaves its phase are passed over, so its faces needn't be those that it has at other thicknesses.", "r²SCAN+rVV10": 828.5, "r²SCAN": 735.3, "PBEsol": 719.6, "LDA": 829.6, "one-shot HSE06": 664.2, "HSE06": 664.3}, {"member": "8 layers", "note": "A film that we count as having left this phase is 0.15 J/m² lower in r²SCAN+rVV10. Any faces with which it leaves its phase are passed over, so its faces needn't be those that it has at other thicknesses.", "r²SCAN+rVV10": 654.2, "r²SCAN": 577.9, "PBEsol": 576.1, "LDA": 670.8, "one-shot HSE06": 518.4, "HSE06": 518.9}], "agreement": {"margin": 3.0, "all methods": {"on_each_member's_sign": {"agree": 5, "disagree": 0}, "on_each_pair's_order": {"agree": 10, "disagree": 0}}, "r²SCAN against r²SCAN+rVV10": {"on_each_member's_sign": {"agree": 5, "disagree": 0}, "on_each_pair's_order": {"agree": 10, "disagree": 0}, "mean_difference": -124.0, "mean_absolute_difference_as_percent_of_the_mean_size": 12.0, "mean_absolute_difference_in_changes_between_members_as_percent_of_their_mean_size": 14.8}, "PBEsol against r²SCAN+rVV10": {"on_each_member's_sign": {"agree": 5, "disagree": 0}, "on_each_pair's_order": {"agree": 10, "disagree": 0}, "mean_difference": -152.0, "mean_absolute_difference_as_percent_of_the_mean_size": 14.7, "mean_absolute_difference_in_changes_between_members_as_percent_of_their_mean_size": 21.0}, "LDA against r²SCAN+rVV10": {"on_each_member's_sign": {"agree": 5, "disagree": 0}, "on_each_pair's_order": {"agree": 10, "disagree": 0}, "mean_difference": -10.8, "mean_absolute_difference_as_percent_of_the_mean_size": 1.7, "mean_absolute_difference_in_changes_between_members_as_percent_of_their_mean_size": 6.0}, "one-shot HSE06 against r²SCAN+rVV10": {"on_each_member's_sign": {"agree": 5, "disagree": 0}, "on_each_pair's_order": {"agree": 10, "disagree": 0}, "mean_difference": -217.0, "mean_absolute_difference_as_percent_of_the_mean_size": 20.9, "mean_absolute_difference_in_changes_between_members_as_percent_of_their_mean_size": 25.1}, "HSE06 against r²SCAN+rVV10": {"on_each_member's_sign": {"agree": 5, "disagree": 0}, "on_each_pair's_order": {"agree": 10, "disagree": 0}, "mean_difference": -217.0, "mean_absolute_difference_as_percent_of_the_mean_size": 21.0, "mean_absolute_difference_in_changes_between_members_as_percent_of_their_mean_size": 25.4}}}, {"quantity": "the film's gap, in eV", "methods_and_checks": ["Single points, in VASP unless another code is named, on r²SCAN+rVV10 structures that the learned potential PET-MAD searched, at 0 K with static nuclei. One-shot HSE06 is HSE06's energy and levels on r²SCAN+rVV10's orbitals, without self-consistency. The crystals' ionisation energies in HSE06, one-shot or self-consistent, against 9 from photoemission on oxides and GaN: 7% off on average (our mark is 10%), and 3 are too large in size; the changes between them are 71% off (mark 50%), and 24 of 27 go the right way. This missed our marks. A search with twice the effort, from another seed, found a lower form, by over 0.02 J/m², in 0 of 40 bare films that keep their phase. The largest gain was 0.00 J/m², or 0% of their mean surface energy. The records give the forms so found, but a film with no such start may have missed as much. One-shot gaps are wider than self-consistent ones by 10% in TiO2, 32% in CeO2, and within 5% of them in our other compounds that had both."], "members": [{"member": "2 layers", "note": "It has left its phase, as it was cut.", "r²SCAN+rVV10": 4.68, "one-shot HSE06": 5.76, "HSE06": 5.65}, {"member": "4 layers", "note": "A film that we count as having left this phase is 0.25 J/m² lower in r²SCAN+rVV10. Any faces with which it leaves its phase are passed over, so its faces needn't be those that it has at other thicknesses.", "r²SCAN+rVV10": 4.5, "one-shot HSE06": 5.58, "HSE06": 5.5}, {"member": "5 layers", "note": "A film that we count as having left this phase is 0.48 J/m² lower in r²SCAN+rVV10. Any faces with which it leaves its phase are passed over, so its faces needn't be those that it has at other thicknesses.", "r²SCAN+rVV10": 4.54, "one-shot HSE06": 5.63, "HSE06": 5.55}, {"member": "6 layers", "note": "A film that we count as having left this phase is 0.41 J/m² lower in r²SCAN+rVV10. Any faces with which it leaves its phase are passed over, so its faces needn't be those that it has at other thicknesses.", "r²SCAN+rVV10": 4.57, "one-shot HSE06": 5.66, "HSE06": 5.58}, {"member": "8 layers", "note": "A film that we count as having left this phase is 0.15 J/m² lower in r²SCAN+rVV10. Any faces with which it leaves its phase are passed over, so its faces needn't be those that it has at other thicknesses.", "r²SCAN+rVV10": 4.58, "one-shot HSE06": 5.66, "HSE06": 5.59}], "agreement": {"margin": 0.05, "all methods": {"on_each_member's_sign": {"agree": 5, "disagree": 0}, "on_each_pair's_order": {"agree": 6, "disagree": 0, "too_close_to_tell": 4}}, "one-shot HSE06 against r²SCAN+rVV10": {"on_each_member's_sign": {"agree": 5, "disagree": 0}, "on_each_pair's_order": {"agree": 6, "disagree": 0, "too_close_to_tell": 4}, "mean_difference": 1.08, "mean_absolute_difference_as_percent_of_the_mean_size": 23.7, "mean_absolute_difference_in_changes_between_members_as_percent_of_their_mean_size": 7.5}, "HSE06 against r²SCAN+rVV10": {"on_each_member's_sign": {"agree": 5, "disagree": 0}, "on_each_pair's_order": {"agree": 6, "disagree": 0, "too_close_to_tell": 4}, "mean_difference": 1.0, "mean_absolute_difference_as_percent_of_the_mean_size": 21.9, "mean_absolute_difference_in_changes_between_members_as_percent_of_their_mean_size": 22.5}}}, {"quantity": "the crystal's ionisation energy through the film's faces, as their mean, in eV", "methods_and_checks": ["Single points, in VASP unless another code is named, on r²SCAN+rVV10 structures that the learned potential PET-MAD searched, at 0 K with static nuclei. One-shot HSE06 is HSE06's energy and levels on r²SCAN+rVV10's orbitals, without self-consistency. The crystals' ionisation energies in HSE06, one-shot or self-consistent, against 9 from photoemission on oxides and GaN: 7% off on average (our mark is 10%), and 3 are too large in size; the changes between them are 71% off (mark 50%), and 24 of 27 go the right way. This missed our marks. A search with twice the effort, from another seed, found a lower form, by over 0.02 J/m², in 0 of 40 bare films that keep their phase. The largest gain was 0.00 J/m², or 0% of their mean surface energy. The records give the forms so found, but a film with no such start may have missed as much. One-shot gaps are wider than self-consistent ones by 10% in TiO2, 32% in CeO2, and within 5% of them in our other compounds that had both."], "members": [{"member": "2 layers", "note": "It has left its phase, as it was cut."}, {"member": "4 layers", "note": "A film that we count as having left this phase is 0.25 J/m² lower in r²SCAN+rVV10. Any faces with which it leaves its phase are passed over, so its faces needn't be those that it has at other thicknesses.", "r²SCAN+rVV10": 7.97, "one-shot HSE06": 8.72, "HSE06": 8.72}, {"member": "5 layers", "note": "A film that we count as having left this phase is 0.48 J/m² lower in r²SCAN+rVV10. Any faces with which it leaves its phase are passed over, so its faces needn't be those that it has at other thicknesses.", "r²SCAN+rVV10": 7.94, "one-shot HSE06": 8.69, "HSE06": 8.69}, {"member": "6 layers", "note": "A film that we count as having left this phase is 0.41 J/m² lower in r²SCAN+rVV10. Any faces with which it leaves its phase are passed over, so its faces needn't be those that it has at other thicknesses.", "r²SCAN+rVV10": 7.93, "one-shot HSE06": 8.68, "HSE06": 8.68}, {"member": "8 layers", "note": "A film that we count as having left this phase is 0.15 J/m² lower in r²SCAN+rVV10. Any faces with which it leaves its phase are passed over, so its faces needn't be those that it has at other thicknesses.", "r²SCAN+rVV10": 7.92, "one-shot HSE06": 8.67, "HSE06": 8.67}], "agreement": {"margin": 0.05, "all methods": {"on_each_member's_sign": {"agree": 4, "disagree": 0}, "on_each_pair's_order": {"agree": 0, "disagree": 0, "too_close_to_tell": 6}}, "one-shot HSE06 against r²SCAN+rVV10": {"on_each_member's_sign": {"agree": 4, "disagree": 0}, "on_each_pair's_order": {"agree": 0, "disagree": 0, "too_close_to_tell": 6}, "mean_difference": 0.75, "mean_absolute_difference_as_percent_of_the_mean_size": 9.4, "mean_absolute_difference_in_changes_between_members_as_percent_of_their_mean_size": null}, "HSE06 against r²SCAN+rVV10": {"on_each_member's_sign": {"agree": 4, "disagree": 0}, "on_each_pair's_order": {"agree": 0, "disagree": 0, "too_close_to_tell": 6}, "mean_difference": 0.75, "mean_absolute_difference_as_percent_of_the_mean_size": 9.4, "mean_absolute_difference_in_changes_between_members_as_percent_of_their_mean_size": null}}}, {"quantity": "the mean surface stress, in N/m", "methods_and_checks": ["Single points, in VASP unless another code is named, on r²SCAN+rVV10 structures that the learned potential PET-MAD searched, at 0 K with static nuclei. One-shot HSE06 is HSE06's energy and levels on r²SCAN+rVV10's orbitals, without self-consistency. It hasn't been checked against measurements. A search with twice the effort, from another seed, found a lower form, by over 0.02 J/m², in 0 of 40 bare films that keep their phase. The largest gain was 0.00 J/m², or 0% of their mean surface energy. The records give the forms so found, but a film with no such start may have missed as much."], "members": [{"member": "2 layers", "note": "It has left its phase, as it was cut."}, {"member": "4 layers", "note": "A film that we count as having left this phase is 0.25 J/m² lower in r²SCAN+rVV10. Any faces with which it leaves its phase are passed over, so its faces needn't be those that it has at other thicknesses.", "r²SCAN+rVV10": -2.13}, {"member": "5 layers", "note": "A film that we count as having left this phase is 0.48 J/m² lower in r²SCAN+rVV10. Any faces with which it leaves its phase are passed over, so its faces needn't be those that it has at other thicknesses.", "r²SCAN+rVV10": -2.15}, {"member": "6 layers", "note": "A film that we count as having left this phase is 0.41 J/m² lower in r²SCAN+rVV10. Any faces with which it leaves its phase are passed over, so its faces needn't be those that it has at other thicknesses.", "r²SCAN+rVV10": -2.08}, {"member": "8 layers", "note": "A film that we count as having left this phase is 0.15 J/m² lower in r²SCAN+rVV10. Any faces with which it leaves its phase are passed over, so its faces needn't be those that it has at other thicknesses.", "r²SCAN+rVV10": -2.06}]}]}